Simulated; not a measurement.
{"formula": "MoCr3Pd12", "space_group": "P4/mmm", "property": "relaxed structure and formation energy", "method": {"name": "r²SCAN", "program": "dft", "known_error": "On magnetic metals in our tests, it missed measured formation enthalpies by 0.08 eV per atom and volumes by 2% on average. Its competing phases and elements may have used any of our builds. Put on one zero, their energies agreed within 0.13 meV per atom in nine of ten, but about one magnetic run in fifty ended in another state."}, "notes": ["A learned potential took the relaxation's first steps, and DFT finished it. No distortion of lower symmetry was looked for, except any that an order of spins or orbitals brings, so the crystal may be unstable against one.", "The hull is built from a list of measured and predicted phases of these elements, in the same method. Most of those were relaxed by a learned potential and then loosely by DFT, which in a few left the potential's cell as it was.", "In our tests the cohesive energies of 22 transition metals missed by 0.4 eV per atom on average, and a compound carries its elements' errors in proportion.", "The states at the Fermi level are averaged over about 0.1 eV.", "A label such as Cr1 counts that element's sites, in the structure's order.", "The formation energy is relative to bcc Mo, antiferromagnetic bcc Cr and fcc Pd (ferromagnetic in r²SCAN, unlike the real metal; the moments lower that metal by about 10 meV per Pd atom).", "Our list of phases has no other structure of this formula, so none was compared.", "r²SCAN puts the magnetic metals Cr, Fe and Co too low in energy beside many of their compounds, so one that has been made can seem unstable, most of all where that element is among its competing phases. In our tests, the formation energies of CoSb, Co₂P, Zr₂Co, HfCo₂, FeGe, FeSi and Cr₃Si lay about 0.1 to 0.2 eV per atom above measured ones, but those of Pt's alloys with Cr or Fe (CrPt₃, FePt, FePt₃ and Fe₃Pt) lay about as far below.", "r²SCAN can give a metal moments that are too large, or that the real one lacks, and can choose the wrong order."], "values": {"formation_energy_eV_per_atom": -0.127, "energy_above_hull_meV_per_atom": 15, "cohesive_energy_eV_per_atom": 4.21, "band_gap_eV": 0.0, "states_at_fermi_level_per_eV_per_atom": 0.95, "unenhanced_sommerfeld_coefficient_mJ_per_K2_per_mol_of_atoms": 2.25, "density_g_per_cm3": 10.7, "volume_Å3_per_atom": 14.83, "magnetic_order": "antiferromagnetic", "kind_of_order_is_decided_in_this_method": true, "net_moment_μB_per_formula_unit": 0.0, "dimensions_of_bonding": 3, "is_polar": false, "nearest_neighbours_Å": {"Cr–Pd": 2.73, "Mo–Pd": 2.73, "Pd–Pd": 2.73}, "neighbours": {"Mo": "12 Pd (8 at 2.73 and 4 at 2.75 Å) [cuboctahedron]", "Cr1 and Cr2": "12 Pd at 2.73 to 2.83 Å [cuboctahedron]", "Pd1": "8 Pd at 2.73 Å and 4 Mo at 2.75 Å [cuboctahedron]", "Pd2, Pd3 and Pd5": "4 Cr at 2.73 to 2.75 Å and 8 Pd at 2.75 to 2.78 Å [cuboctahedron]", "Pd4": "2 Mo at 2.73 Å, 8 Pd (2 at 2.73, 4 at 2.75 and 2 at 2.78 Å) and 2 Cr at 2.83 Å [cuboctahedron]"}, "shortest_distances_of_other_pairs_Å": {"Cr–Cr": 3.86, "Mo–Mo": 3.89, "Mo–Cr": 3.96}, "lowest_mixture_of_other_formulas": [{"formula": "CrPd3", "space_group": "Pm-3m", "share_of_atoms": 0.75, "formation_energy_eV_per_atom": -0.161, "structure_is_from": "the Materials Project"}, {"formula": "MoPd2", "space_group": "Immm", "share_of_atoms": 0.156, "formation_energy_eV_per_atom": -0.079, "structure_is_from": "the Materials Project"}, {"formula": "MoPd8", "space_group": "I4/mmm", "share_of_atoms": 0.094, "formation_energy_eV_per_atom": -0.092, "structure_is_from": "Alexandria"}], "energy_above_that_mixture_meV_per_atom": 15}, "structure": {"cell": {"a": 3.895, "c": 15.644}, "sites": [["Mo", "1a", 0, 0, 0], ["Cr", "1b", 0, 0, 0.5], ["Cr", "2g", 0, 0, 0.2534], ["Pd", "1c", 0.5, 0.5, 0], ["Pd", "1d", 0.5, 0.5, 0.5], ["Pd", "2h", 0.5, 0.5, 0.2492], ["Pd", "4i", 0, 0.5, 0.1222], ["Pd", "4i", 0, 0.5, 0.3755]], "relaxed_in": "r²SCAN", "before_relaxation": {"source": "a calculated one from the Alexandria database", "space_group": "P4/mmm", "cell": {"a": 3.92, "c": 15.655}, "sites": [["Mo", "1a", 0, 0, 0], ["Cr", "1b", 0, 0, 0.5], ["Cr", "2g", 0, 0, 0.2558], ["Pd", "1c", 0.5, 0.5, 0], ["Pd", "1d", 0.5, 0.5, 0.5], ["Pd", "2h", 0.5, 0.5, 0.2496], ["Pd", "4i", 0, 0.5, 0.123], ["Pd", "4i", 0, 0.5, 0.376]]}}, "run_times": {"relaxation_and_ground_state": ["The learned potential PET-OMat, first guess at the structure, which DFT may not use (16 atoms): 9 s on 4 vCPUs (AMD EPYC).", "r²SCAN single point, 3 runs (16 atoms, spin-polarised): from 15 s (32 k-points) to 35 s (200 k-points, light settings) on 4 vCPUs (AMD EPYC), summing to 84 s.", "r²SCAN single point, 17 runs (spin-polarised): from 9 s (16 atoms, 243 k-points, light settings) to 63 s (32 atoms, 384 k-points) on 16 vCPUs, summing to 8.0 min.", "r²SCAN relaxation, 2 runs (spin-polarised): 48 s (16 atoms, 196 k-points, 5 steps) and 2.1 min (32 atoms, 100 k-points, 4 steps) on 16 vCPUs (Intel Xeon).", "r²SCAN single point with band energies (32 atoms, 384 k-points, bands at 69 k-points, spin-polarised): 2.0 min on 16 vCPUs (Intel Xeon).", "Together these used 3.6 vCPU-hours."]}}